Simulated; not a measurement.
{"formula": "YbSiCl", "space_group": "P-3m1", "property": "relaxed structure and formation energy", "method": {"name": "r²SCAN+rVV10", "program": "dft", "known_error": "On layered crystals in our tests, it missed measured formation enthalpies by 0.08 eV per atom and volumes by 1.9% on average. Its competing phases and elements may have used any of our builds. Put on one zero, their energies agreed within 0.13 meV per atom in nine of ten, but about one magnetic run in fifty ended in another state."}, "notes": ["The values with spin–orbit coupling rest on a further run, with no atom moved. All the others leave it out.", "The hull is built from a list of measured and predicted phases of these elements, in the same method. Most of those were relaxed by a learned potential and then loosely by DFT, which in a few left the potential's cell as it was.", "The states at the Fermi level are averaged over about 0.1 eV.", "The formation energy is relative to fcc Yb, diamond Si and Cl₂ molecules.", "Our list of phases has no other structure of this formula, so none was compared.", "r²SCAN binds trivalent Yb too weakly, by about 0.6 eV for each Yb atom beyond its usual error, and divalent YbCl₂ by 0.4, in our tests against measurement. It also puts Yb's filled 4f levels too high, which narrows the gap of a compound of divalent Yb or closes it."], "caution": "Some of these results are doubtful; see the notes after them.", "values": {"formation_energy_eV_per_atom": -1.589, "energy_above_hull_meV_per_atom": 58, "cohesive_energy_eV_per_atom": 4.38, "band_gap_eV": 0.0, "states_at_fermi_level_per_eV_per_atom": 0.38, "unenhanced_sommerfeld_coefficient_mJ_per_K2_per_mol_of_atoms": 0.9, "density_g_per_cm3": 5.76, "volume_Å3_per_atom": 22.73, "magnetic_order": "none", "formation_energy_with_spin_orbit_eV_per_atom": -1.586, "band_gap_with_spin_orbit_eV": 0.0, "states_at_fermi_level_with_spin_orbit_per_eV_per_atom": 0.82, "dimensions_of_bonding": 2, "is_polar": false, "nearest_neighbours_Å": {"Si–Si": 2.35, "Yb–Cl": 2.73}, "neighbours": {"Yb": "3 Cl at 2.73 Å and 3 Si at 2.92 Å [3 more Si at 3.33 Å]", "Si": "3 Si at 2.35 Å and 3 Yb at 2.92 Å [3 more Yb at 3.33 Å]", "Cl": "3 Yb at 2.73 Å"}, "shortest_distances_of_other_pairs_Å": {"Yb–Yb": 3.93}, "lowest_mixture_of_other_formulas": [{"formula": "Yb6Cl13", "space_group": "C2/c", "share_of_atoms": 0.487, "formation_energy_eV_per_atom": -2.74, "structure_is_from": "the Materials Project"}, {"formula": "YbSi2", "space_group": "I4_1/amd", "share_of_atoms": 0.423, "formation_energy_eV_per_atom": -0.59, "structure_is_from": "the Materials Project"}, {"formula": "Yb3Si4", "space_group": "Immm", "share_of_atoms": 0.09, "formation_energy_eV_per_atom": -0.695, "structure_is_by_analogy": true}], "energy_above_that_mixture_meV_per_atom": 58}, "structure": {"cell": {"a": 3.932, "c": 10.184}, "sites": [["Yb", "2c", 0, 0, 0.2097], ["Si", "2d", "1/3", "2/3", 0.0295], ["Cl", "2d", "1/3", "2/3", 0.6422]], "relaxed_in": "r²SCAN+rVV10", "before_relaxation": {"source": "a calculated one from the Alexandria database", "space_group": "P-3m1", "cell": {"a": 3.928, "c": 11.594}, "sites": [["Yb", "2c", 0, 0, 0.2126], ["Si", "2d", "1/3", "2/3", 0.0389], ["Cl", "2d", "1/3", "2/3", 0.6608]]}}, "notes_on_the_results": {"notes": ["DFT reaches this structure both by itself and after a learned potential has taken the relaxation's first steps. No distortion of lower symmetry was looked for, except any that an order of spins or orbitals brings, so the crystal may be unstable against one.", "Through its 3 Cl, Yb shares corners with 6 Yb (Yb–Cl–Yb 92°). That count leaves out Si.", "The strongest bonds, judged by their lengths, form layers, and the shortest contact between those is Cl–Cl at 3.68 Å.", "No lower state came from starting with parallel spins.", "Spin–orbit coupling's change in the states at the Fermi level is so large that it may come from a sharp peak in the density of states, and is then unreliable."]}, "run_times": {"relaxation_and_ground_state": ["The learned potential PET-MAD, first guess at the structure, which DFT may not use (6 atoms): 15 s on 4 vCPUs (AMD EPYC).", "r²SCAN+rVV10 single point, 5 runs (6 atoms): from 5 s (243 k-points, light settings) to 14 s (243 k-points, spin-polarised, light settings) on 4 vCPUs (Intel Xeon), summing to 53 s.", "r²SCAN+rVV10 relaxation, 5 runs (6 atoms): from 9 s (400 k-points, 6 steps) to 18 s (845 k-points, 6 steps) on 16 vCPUs (Intel Xeon), summing to 61 s.", "r²SCAN+rVV10 relaxation (6 atoms, 144 k-points, 5 steps): 15 s on 4 vCPUs (Intel Xeon).", "r²SCAN+rVV10 single point with band energies (6 atoms, 400 k-points, bands at 235 k-points): 13 s on 16 vCPUs (Intel Xeon).", "r²SCAN+rVV10 single point with density of states (6 atoms, 144 k-points, 1,152-point k-mesh for the density of states): 14 s on 4 vCPUs (Intel Xeon).", "r²SCAN+rVV10+SOC single point with density of states (6 atoms, 144 k-points, 1,152-point k-mesh for the density of states): 13 s on 16 vCPUs (Intel Xeon).", "Together these used 30 vCPU-minutes."]}}